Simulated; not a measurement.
{"formula": "CaAgBiF6", "space_group": "P4_2nm", "property": "Seebeck coefficient against doping and temperature", "of": {"carriers": "holes"}, "method": {"name": "Boltzmann equation at a constant relaxation time, on r²SCAN's bands with spin–orbit coupling", "program": "The DFT code and BoltzTraP2 26.3.1", "known_error": "In our only tests with gaps over 1 eV in r²SCAN, on three oxides and TiCoSb, whose gaps reach 2.2 eV, it fell short of all 14 measured coefficients, typically by a third. Our checks add no k-points between the lines that a note describes, so a value can occasionally be off by several times what they show, above all where many bands cross near an edge, as in a supercell."}, "notes": ["Each mass is that of one parabolic band with as many holes and the same conductivity or Seebeck coefficient.", "The values without an axis are for grains of all orientations side by side.", "While one sign of carrier conducts, the coefficient depends on how the relaxation time changes with energy, and not on its length. The second set of values has scattering in proportion to the density of states, which in doped crystals missed measurements by more, nearly always falling short, and sometimes had the wrong sign.", "Doping only moves the Fermi level in the static crystal's bands, which is crude at 10²¹ per cm³. Phonon drag and polarons are left out, and whether the crystal can be so doped or so heated isn't calculated.", "The remaining notes are on the crystal's structure and ground state.", "r²SCAN puts Cu's and Ag's filled d levels too high, so such a compound's gap is typically 1 to 2 eV too narrow, and can close.", "With spin–orbit coupling a gap in r²SCAN is usually too narrow, so it needn't be nearer the real one than the gap without."], "caution": "Some of these results are doubtful; see the notes after them.", "structure": {"cell": {"a": 5.298, "c": 11.082}, "sites": [["Ag", "2a", 0, 0, 0], ["Ca", "2a", 0, 0, 0.3338], ["Bi", "2a", 0, 0, 0.6653], ["F", "4c", 0.1846, 0.1846, 0.4969], ["F", "4c", 0.1998, 0.1998, 0.1816], ["F", "4c", 0.1999, 0.1999, 0.8156]], "relaxed_in": "r²SCAN", "starting_structure": "a calculated one from the Alexandria database"}, "values": {"net_doping_per_cm3": [1e+18, 1e+19, 1e+20, 1e+21], "seebeck_coefficient_microvolt_per_K": {"300 K": [799, 601, 402, 203], "600 K": [820, 622, 423, 220], "900 K": [823, 624, 426, 222]}, "seebeck_coefficient_with_scattering_by_density_of_states_microvolt_per_K": {"300 K": [801, 602, 404, 210], "600 K": [831, 632, 434, 232], "900 K": [833, 635, 436, 232]}, "seebeck_coefficient_by_axis_microvolt_per_K": {"a": {"300 K": [799, 601, 402, 203], "600 K": [820, 622, 423, 220], "900 K": [823, 625, 426, 222]}, "c": {"300 K": [null, null, null, null], "600 K": [null, null, null, null], "900 K": [819, 620, 421, 217]}}, "conductivity_over_relaxation_time_1e18_per_ohm_m_s": {"300 K": [0.0022, 0.022, 0.22, 2.1], "600 K": [0.0015, 0.015, 0.15, 1.5], "900 K": [0.0012, 0.011, 0.11, 1.1]}, "conductivity_over_relaxation_time_by_axis_1e18_per_ohm_m_s": {"a": {"300 K": [0.0032, 0.032, 0.32, 3.0], "600 K": [0.0022, 0.022, 0.22, 2.1], "900 K": [0.0017, 0.017, 0.17, 1.6]}, "c": {"300 K": [null, null, null, null], "600 K": [null, null, null, null], "900 K": [9.9e-05, 0.00099, 0.0098, 0.092]}}, "fermi_level_below_the_valence_band_top_eV": {"300 K": [-0.2, -0.14, -0.08, -0.01], "600 K": [-0.43, -0.31, -0.19, -0.06], "900 K": [-0.67, -0.49, -0.31, -0.12]}, "conductivity_mass_in_electron_masses": {"300 K": [13, 13, 13, 14], "600 K": [18, 18, 18, 19], "900 K": [24, 25, 25, 26]}, "seebeck_mass_in_electron_masses": {"300 K": [11, 11, 11, 9.8], "600 K": [6.3, 6.3, 6.2, 5.7], "900 K": [4.3, 4.3, 4.2, 3.9]}, "highest_power_factor_over_relaxation_time_1e10_W_per_m_K2_s": {"300 K": 8.5, "600 K": 7.0, "900 K": 5.3}, "doping_at_that_power_factor_per_cm3": {"300 K": 1e+21, "600 K": 1e+21, "900 K": 1e+21}, "seebeck_coefficient_at_that_power_factor_microvolt_per_K": {"300 K": 203, "600 K": 220, "900 K": 222}, "gap_of_these_bands_eV": 3.11}, "ground_state": {"method": "r²SCAN", "program": "dft", "energy_above_hull_meV_per_atom": 88, "magnetic_order": "none"}, "notes_on_the_results": {"notes": ["The holes are so heavy that they may hop rather than move in bands, which the calculation assumes.", "The bands have a gap of 3.11 eV, against a gap of 3.74 eV without spin–orbit coupling.", "Within 0.3 eV of their top, the valence bands have maxima at a point near k = (0.29, 0.29, 0.5) (one valley, in one spin–orbit branch), at a point near k = (0.29, 0.29, 0) (4 valleys, in one spin–orbit branch, 0.02 eV lower) and at X (2 valleys, 0.04 eV lower). Here k is in the reciprocal axes of the conventional cell. Valleys with a barrier of under 15 meV between them count as one. Where the coupling parts the spins, a valley that is named for a point may lie beside it. Where two bands cross, the interpolation can make the crossing look like a valley.", "The sums count the calculated bands' states within 1.2 eV of the band edges, with BoltzTraP2's limit on the Fermi function's argument (fd._FD_XMAX) set to 60. For the second set, our script finds the mean squared velocity at each energy in bins of 0.005 meV, on up to eight randomly shifted k-meshes.", "BoltzTraP2 interpolated the bands from 342 k-points that symmetry leaves distinct, and misses further points near the edges by about 1 meV. The crystal's lattice planes lie up to 11.1 Å apart, so each k-point near a band edge was put on a line of 16 across the zone, at right angles to those planes. As a check, the sums were repeated with lines of half as many, and with a Fourier series that is smoother from one line to the next, each time with other random shifts. That changes the given tables of Seebeck coefficients and conductivities by 5% or less, with a coefficient's size taken as at least 86 μV/K and at most 500. Any that it changes by over 5%, or doesn't give, is null, as is an axis's coefficient wherever its conductivity is. So is any mass or power factor that rests on one, or itself changes by over 10%, or whose best doping isn't settled.", "The highest power factor is sought among the dopings of 10¹⁷ to 10²¹ per cm³ that give the coefficient the carriers' own sign, and leave the Fermi level within 0.5 eV of the gap. At 300, 600 and 900 K it is still rising at one of those limits."]}, "run_times": {"this_property": ["r²SCAN+SOC single point with band energies, 2 runs (18 atoms, 32 k-points): 24 s (bands at 24 k-points) and 63 s (bands at 93 k-points) on 16 vCPUs (AMD EPYC).", "r²SCAN+SOC single point with band energies, 2 runs (18 atoms, 32 k-points): 4.6 min (bands at 131 k-points) and 4.8 min (bands at 132 k-points) on 16 vCPUs (Intel Xeon).", "BoltzTraP2, band interpolation and Boltzmann transport, 3 runs (18 atoms, 26 bands): from 29 s (190 irreducible k-points) to 40 s (342 irreducible k-points) on 4 vCPUs (AMD EPYC), summing to 98 s.", "BoltzTraP2, band interpolation and search for valleys (18 atoms, 26 bands, 85 irreducible k-points): 2 s on 4 vCPUs (AMD EPYC).", "Together these used 3.0 vCPU-hours."]}}